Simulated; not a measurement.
{"material": "Pd(111) on ZrO₂(001) (baddeleyite structure)", "family": "metal films on oxides and halides", "design": {"metal": "Pd(111)", "substrate": "ZrO2(001)"}, "interface": "Pd(111) on ZrO₂(001) (baddeleyite structure)", "metal_structure": "fcc", "model": "A clean film on a clean face, at 0 K. It is strained to a common cell with at least six of its atoms to a layer, and never to a smaller one or a multiple of that, even where the two lattices match, so it usually meets the face at many different sites. The work of adhesion is the work to part them, or twice the metal's surface energy if that is less. The contact angle follows from it by the Young–Dupré equation.", "method": "r²SCAN+rVV10 with PAW at 450 eV, in the DFT code. The learned potential PET-MAD searched for the face's reconstruction and the film's placing, and DFT relaxed the lowest that it found, with the ceramic's lower half held and the film's outer layers rigid. There is no dipole correction. Each material's crystal and surface energy, and an insulator's band edges, were calculated once beforehand, and aren't among this design's timed runs.", "check_against_measurements": {"summary": "The work of adhesion was compared with published wetting, mostly read at second hand (Harding 1970, Ogino 1973, Li 1992, Gladkikh 2015, and others). Nearly all is of liquid drops, whose works were divided by 0.78, the median ratio of the liquids' measured tensions to the calculated surface energies. On 46 pairs, changes were 0.73 J/m² off, against 0.84 for predicting none, but changes of substrate alone were no better than predicting none, and Fe, Co and Ni on silica came out about 1 J/m² too low. So the least change is supported only for a change of metal. A single contact angle, fitted to all pairs, does better, at 0.60. Pairs that reacted in the laboratory were left out, though some are allowed here, such as Ti on MgO. The angle was not scored, and the height and the barrier are unchecked. Three pairs that were found later, on Y₂O₃ and BaTiO₃, were missed by 0.4 to 0.6 J/m², and leave those figures nearly as they are. Only 16 of the listed crystals were compared, so the rest are unchecked, as are films of Sb, Bi and compounds.", "properties": {"work of adhesion": {"bar": "missed, with an error in a change of 0.73 J/m² where at most 0.45 was allowed, and 73% of signs right where 80% were needed", "least_change_taken_as_resolved": "0.8 J/m²"}}, "failed": {"a work of adhesion's change between two substrates": "an error in a change of 0.68 J/m², against a bar of 0.45 and 0.60 for predicting no change"}}, "known_limit": "The work to part is the strained film's, while the metal's surface energy is the unstrained one. The contact angle, the cap on the work of adhesion and any interface energy therefore mix the two, and may be biased where the strain changes the film's area by over 5%, as it does in this cell. The size of that bias wasn't calculated.", "work_of_adhesion_J_per_m2": 1.46, "work_to_part_J_per_m2": 1.46, "work_to_part_before_sides_relax_J_per_m2": 1.63, "work_to_part_by_PET_MAD_J_per_m2": 1.05, "given_back_as_sides_relax_J_per_m2": {"film": 0.06, "ceramic": 0.11}, "contact_angle_degrees": 103, "metal_surface_energy_J_per_m2": 1.89, "ceramic_surface_energy_mean_of_both_faces_J_per_m2": 1.85, "first_layer_above_highest_ceramic_atom_angstrom": 1.65, "first_layer_to_nearest_ceramic_atom": {"Pd–O": {"least_angstrom": 1.98, "mean_angstrom": 2.4, "film_atoms": 15, "film_atoms_near_the_least": 11, "near_means_within_angstrom": 0.35}, "Pd–Zr": {"least_angstrom": 2.66, "mean_angstrom": 3.1, "film_atoms": 15, "film_atoms_near_the_least": 7, "near_means_within_angstrom": 0.35}}, "in_the_top_angstrom_of_a_cell_of_the_bare_face": "2 O and 1 Zr", "area_angstrom2": 107.4, "film_principal_strains": [0.0676, 0.0225], "angle_as_laid_between_film_shortest_in_plane_bond_and_face_shortest_repeat_degrees": 14.3, "k_mesh": [3, 3, 1], "electron_barrier_with_HSE06_edges_eV": 1.78, "ceramic_HSE06_gap_on_its_mesh_eV": 5.23, "barrier_range_over_the_middle_atoms_eV": 0.47, "barrier_definition": "The bulk's HSE06 conduction edge, lined up on the electrostatic potential at the slab's middle atoms, less the slab's r²SCAN+rVV10 Fermi level. The range is the span of those atoms' line-ups. That span is between single sites of a thin, relaxed slab, and isn't the mean's error. In 173 test designs the innermost atoms alone moved the mean by at most about 0.25 eV.", "bulk_HSE06_and_r2SCAN_edges_seconds_on_16_CPUs": 103, "crystals": ["ZrO₂ is indexed in P21/c, with a = 5.131 Å, b = 5.232 Å, c = 5.290 Å, β = 99.2°, as DFT relaxed it."], "structure_relaxed_by_PET_MAD": {"cell_angstrom": [[10.261, 0.0, 0.0], [0.0, 10.465, 0.0], [0.0, 0.0, 29.363]], "elements": ["O", "O", "O", "O", "O", "O", "O", "O", "Zr", "Zr", "Zr", "Zr", "Zr", "Zr", "Zr", "Zr", "O", "O", "O", "O", "O", "O", "O", "O", "O", "O", "O", "O", "O", "O", "O", "O", "Zr", "Zr", "Zr", "Zr", "Zr", "Zr", "Zr", "Zr", "O", "O", "O", "O", "O", "O", "O", "O", "O", "O", "O", "O", "O", "O", "O", "O", "Zr", "Zr", "Zr", "Zr", "Zr", "Zr", "Zr", "Zr", "O", "O", "O", "O", "O", "O", "O", "O", "O", "O", "O", "O", "O", "O", "O", "O", "Zr", "Zr", "Zr", "Zr", "Zr", "Zr", "Zr", "Zr", "O", "O", "O", "O", "O", "O", "O", "O", "Pd", "Pd", "Pd", "Pd", "Pd", "Pd", "Pd", "Pd", "Pd", "Pd", "Pd", "Pd", "Pd", "Pd", "Pd", "Pd", "Pd", "Pd", "Pd", "Pd", "Pd", "Pd", "Pd", "Pd", "Pd", "Pd", "Pd", "Pd", "Pd", "Pd", "Pd", "Pd", "Pd", "Pd", "Pd", "Pd", "Pd", "Pd", "Pd", "Pd", "Pd", "Pd", "Pd", "Pd", "Pd", "Pd", "Pd", "Pd", "Pd", "Pd", "Pd", "Pd", "Pd", "Pd", "Pd", "Pd", "Pd", "Pd", "Pd", "Pd"], "positions_angstrom": [[1.502, 1.522, 5.5], [1.502, 6.755, 5.5], [6.633, 1.522, 5.5], [6.633, 6.755, 5.5], [3.831, 4.196, 5.853], [3.831, 9.428, 5.853], [8.961, 4.196, 5.853], [8.961, 9.428, 5.853], [0.28, 0.241, 6.418], [0.28, 5.473, 6.418], [5.411, 0.241, 6.418], [5.411, 5.473, 6.418], [2.656, 2.786, 6.655], [2.656, 8.018, 6.655], [7.787, 2.786, 6.655], [7.787, 8.018, 6.655], [4.166, 1.551, 7.164], [4.166, 6.784, 7.164], [9.296, 1.551, 7.164], [9.296, 6.784, 7.164], [1.073, 3.913, 7.59], [1.073, 9.145, 7.59], [6.204, 3.913, 7.59], [6.204, 9.145, 7.59], [1.43, 1.223, 8.071], [1.43, 6.456, 8.071], [6.561, 1.223, 8.071], [6.561, 6.456, 8.071], [3.413, 3.55, 8.598], [3.413, 8.782, 8.598], [8.543, 3.55, 8.598], [8.543, 8.782, 8.598], [5.085, 2.394, 9.004], [5.085, 7.626, 9.004], [10.216, 2.394, 9.004], [10.216, 7.626, 9.004], [2.214, 4.996, 9.369], [2.214, 10.229, 9.369], [7.345, 4.996, 9.369], [7.345, 10.229, 9.369], [3.872, 0.945, 9.763], [3.872, 6.177, 9.763], [9.002, 0.945, 9.763], [9.002, 6.177, 9.763], [0.624, 3.881, 10.402], [0.624, 9.114, 10.402], [5.754, 3.881, 10.402], [5.754, 9.114, 10.402], [1.079, 1.332, 10.74], [1.072, 6.562, 10.75], [6.213, 1.336, 10.736], [6.217, 6.57, 10.72], [2.994, 4.278, 11.264], [2.984, 9.513, 11.269], [8.119, 4.281, 11.26], [8.129, 9.514, 11.252], [4.646, 0.221, 11.663], [4.648, 5.467, 11.659], [9.768, 0.235, 11.673], [9.772, 5.448, 11.674], [1.774, 2.852, 12.041], [1.751, 8.089, 12.044], [6.89, 2.856, 12.042], [6.906, 8.089, 12.035], [3.453, 1.664, 12.465], [3.423, 6.899, 12.438], [8.578, 1.691, 12.461], [8.59, 6.9, 12.477], [0.275, 3.991, 12.988], [0.258, 9.233, 13.009], [5.378, 3.986, 13.005], [5.412, 9.232, 12.967], [0.682, 1.328, 13.494], [0.682, 6.552, 13.557], [5.832, 1.338, 13.486], [5.796, 6.552, 13.414], [2.659, 3.639, 13.912], [2.625, 8.856, 13.908], [7.791, 3.721, 13.895], [7.825, 8.956, 13.876], [4.201, 2.404, 14.362], [4.221, 7.686, 14.294], [9.368, 2.514, 14.323], [9.303, 7.671, 14.373], [1.553, 5.069, 14.721], [1.433, 10.251, 14.677], [6.512, 5.025, 14.664], [6.637, 10.32, 14.694], [3.142, 0.867, 15.132], [3.301, 6.138, 15.178], [8.301, 1.04, 15.185], [8.025, 6.324, 15.18], [5.274, 3.669, 15.596], [5.308, 8.978, 15.437], [0.19, 3.747, 15.564], [0.171, 8.894, 15.598], [14.105, 3.187, 17.301], [11.367, 2.541, 17.232], [18.806, 1.713, 17.22], [16.116, 1.018, 17.256], [14.737, 6.01, 17.209], [12.058, 5.339, 17.4], [9.372, 4.618, 17.296], [16.904, 3.786, 17.308], [15.44, 8.743, 17.409], [12.726, 8.116, 17.35], [10.014, 7.387, 17.272], [17.554, 6.632, 17.197], [13.39, 0.45, 17.229], [10.607, 10.259, 17.308], [18.137, 9.421, 17.336], [15.672, 2.667, 19.499], [12.908, 2.024, 19.423], [10.186, 1.3, 19.441], [17.703, 0.58, 19.493], [16.341, 5.489, 19.401], [13.65, 4.776, 19.503], [10.888, 4.075, 19.503], [18.41, 3.353, 19.427], [17.055, 8.206, 19.476], [14.303, 7.56, 19.487], [11.556, 6.91, 19.518], [19.11, 6.15, 19.43], [14.952, 10.376, 19.484], [12.255, 9.714, 19.461], [9.515, 8.96, 19.499], [17.249, 2.182, 21.616], [14.513, 1.484, 21.616], [11.776, 0.786, 21.616], [9.04, 0.089, 21.616], [17.933, 4.972, 21.616], [15.197, 4.274, 21.616], [12.46, 3.577, 21.616], [9.724, 2.879, 21.616], [18.617, 7.763, 21.616], [15.881, 7.065, 21.616], [13.145, 6.367, 21.616], [10.408, 5.67, 21.616], [16.565, 9.856, 21.616], [13.829, 9.158, 21.616], [11.092, 8.46, 21.616], [14.057, 3.112, 23.863], [11.32, 2.414, 23.863], [18.845, 1.716, 23.863], [16.109, 1.019, 23.863], [14.741, 5.902, 23.863], [12.004, 5.205, 23.863], [9.268, 4.507, 23.863], [16.793, 3.809, 23.863], [15.425, 8.693, 23.863], [12.688, 7.995, 23.863], [9.952, 7.298, 23.863], [17.477, 6.6, 23.863], [13.373, 0.321, 23.863], [10.636, 10.088, 23.863], [18.161, 9.39, 23.863]]}, "structure_relaxed_by_DFT": {"cell_angstrom": [[10.261, 0.0, 0.0], [0.0, 10.465, 0.0], [0.0, 0.0, 29.363]], "elements": ["O", "O", "O", "O", "O", "O", "O", "O", "Zr", "Zr", "Zr", "Zr", "Zr", "Zr", "Zr", "Zr", "O", "O", "O", "O", "O", "O", "O", "O", "O", "O", "O", "O", "O", "O", "O", "O", "Zr", "Zr", "Zr", "Zr", "Zr", "Zr", "Zr", "Zr", "O", "O", "O", "O", "O", "O", "O", "O", "O", "O", "O", "O", "O", "O", "O", "O", "Zr", "Zr", "Zr", "Zr", "Zr", "Zr", "Zr", "Zr", "O", "O", "O", "O", "O", "O", "O", "O", "O", "O", "O", "O", "O", "O", "O", "O", "Zr", "Zr", "Zr", "Zr", "Zr", "Zr", "Zr", "Zr", "O", "O", "O", "O", "O", "O", "O", "O", "Pd", "Pd", "Pd", "Pd", "Pd", "Pd", "Pd", "Pd", "Pd", "Pd", "Pd", "Pd", "Pd", "Pd", "Pd", "Pd", "Pd", "Pd", "Pd", "Pd", "Pd", "Pd", "Pd", "Pd", "Pd", "Pd", "Pd", "Pd", "Pd", "Pd", "Pd", "Pd", "Pd", "Pd", "Pd", "Pd", "Pd", "Pd", "Pd", "Pd", "Pd", "Pd", "Pd", "Pd", "Pd", "Pd", "Pd", "Pd", "Pd", "Pd", "Pd", "Pd", "Pd", "Pd", "Pd", "Pd", "Pd", "Pd", "Pd", "Pd"], "positions_angstrom": [[1.502, 1.522, 5.5], [1.502, 6.755, 5.5], [6.633, 1.522, 5.5], [6.633, 6.755, 5.5], [3.831, 4.196, 5.853], [3.831, 9.428, 5.853], [8.961, 4.196, 5.853], [8.961, 9.428, 5.853], [0.28, 0.241, 6.418], [0.28, 5.473, 6.418], [5.411, 0.241, 6.418], [5.411, 5.473, 6.418], [2.656, 2.786, 6.655], [2.656, 8.018, 6.655], [7.787, 2.786, 6.655], [7.787, 8.018, 6.655], [4.166, 1.551, 7.164], [4.166, 6.784, 7.164], [9.296, 1.551, 7.164], [9.296, 6.784, 7.164], [1.073, 3.913, 7.59], [1.073, 9.145, 7.59], [6.204, 3.913, 7.59], [6.204, 9.145, 7.59], [1.43, 1.223, 8.071], [1.43, 6.456, 8.071], [6.561, 1.223, 8.071], [6.561, 6.456, 8.071], [3.413, 3.55, 8.598], [3.413, 8.782, 8.598], [8.543, 3.55, 8.598], [8.543, 8.782, 8.598], [5.085, 2.394, 9.004], [5.085, 7.626, 9.004], [10.216, 2.394, 9.004], [10.216, 7.626, 9.004], [2.214, 4.996, 9.369], [2.214, 10.229, 9.369], [7.345, 4.996, 9.369], [7.345, 10.229, 9.369], [3.872, 0.945, 9.763], [3.872, 6.177, 9.763], [9.002, 0.945, 9.763], [9.002, 6.177, 9.763], [0.624, 3.881, 10.402], [0.624, 9.114, 10.402], [5.754, 3.881, 10.402], [5.754, 9.114, 10.402], [1.081, 1.335, 10.716], [1.073, 6.564, 10.724], [6.212, 1.338, 10.712], [6.218, 6.572, 10.698], [2.994, 4.286, 11.257], [2.984, 9.519, 11.26], [8.122, 4.282, 11.248], [8.134, 9.515, 11.238], [4.646, 0.228, 11.664], [4.649, 5.472, 11.658], [9.771, 0.239, 11.67], [9.772, 5.454, 11.674], [1.781, 2.85, 12.046], [1.752, 8.086, 12.044], [6.888, 2.857, 12.042], [6.91, 8.091, 12.035], [3.457, 1.674, 12.439], [3.43, 6.911, 12.406], [8.572, 1.691, 12.426], [8.586, 6.902, 12.449], [0.278, 4.006, 12.979], [0.254, 9.244, 12.99], [5.375, 4.003, 12.987], [5.415, 9.248, 12.945], [0.684, 1.339, 13.452], [0.689, 6.567, 13.512], [5.838, 1.359, 13.455], [5.805, 6.573, 13.385], [2.65, 3.612, 13.909], [2.621, 8.841, 13.893], [7.786, 3.708, 13.875], [7.822, 8.939, 13.863], [4.217, 2.417, 14.369], [4.223, 7.69, 14.291], [9.366, 2.514, 14.309], [9.322, 7.683, 14.366], [1.545, 5.065, 14.694], [1.438, 10.258, 14.647], [6.519, 5.04, 14.633], [6.637, 10.324, 14.67], [3.146, 0.855, 15.067], [3.309, 6.102, 15.104], [8.317, 1.02, 15.128], [8.068, 6.291, 15.131], [5.272, 3.722, 15.563], [5.309, 8.984, 15.391], [0.201, 3.728, 15.535], [0.222, 8.878, 15.561], [14.084, 3.17, 17.236], [11.381, 2.564, 17.173], [18.808, 1.744, 17.136], [16.117, 1.024, 17.177], [14.74, 6.042, 17.086], [12.055, 5.354, 17.33], [9.362, 4.669, 17.222], [16.933, 3.788, 17.247], [15.429, 8.736, 17.352], [12.743, 8.126, 17.285], [10.01, 7.401, 17.21], [17.548, 6.665, 17.119], [13.39, 0.442, 17.155], [10.587, 10.323, 17.239], [18.109, 9.453, 17.287], [15.662, 2.671, 19.401], [12.902, 2.012, 19.346], [10.176, 1.321, 19.372], [17.7, 0.603, 19.41], [16.322, 5.494, 19.311], [13.648, 4.777, 19.409], [10.869, 4.07, 19.413], [18.415, 3.36, 19.35], [17.042, 8.191, 19.405], [14.299, 7.539, 19.417], [11.539, 6.904, 19.437], [19.093, 6.157, 19.354], [14.934, 10.37, 19.409], [12.237, 9.713, 19.378], [9.518, 8.967, 19.404], [17.238, 2.164, 21.517], [14.502, 1.466, 21.517], [11.765, 0.768, 21.517], [9.029, 0.071, 21.517], [17.922, 4.954, 21.517], [15.186, 4.256, 21.517], [12.449, 3.559, 21.517], [9.713, 2.861, 21.517], [18.606, 7.745, 21.517], [15.87, 7.047, 21.517], [13.133, 6.349, 21.517], [10.397, 5.652, 21.517], [16.554, 9.838, 21.517], [13.818, 9.14, 21.517], [11.081, 8.442, 21.517], [14.046, 3.094, 23.764], [11.309, 2.396, 23.764], [18.834, 1.698, 23.764], [16.098, 1.001, 23.764], [14.73, 5.884, 23.764], [11.993, 5.187, 23.764], [9.257, 4.489, 23.764], [16.782, 3.791, 23.764], [15.414, 8.675, 23.764], [12.677, 7.977, 23.764], [9.941, 7.28, 23.764], [17.466, 6.582, 23.764], [13.361, 0.303, 23.764], [10.625, 10.07, 23.764], [18.15, 9.372, 23.764]]}, "run_times": ["search of a film's placings with PET-MAD (156 atoms): 103 s on 16 vCPUs (AMD EPYC).", "r²SCAN+rVV10 relaxation of a slab, 5 runs (60 to 156 atoms): 45 to 584 s each on 16 vCPUs (AMD EPYC, Intel Xeon).", "r²SCAN+rVV10 levels of a slab (156 atoms): 149 s on 16 vCPUs (AMD EPYC)."]}